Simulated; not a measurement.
{"formula": "YPS", "space_group": "Pnma", "property": "doping limits", "method": {"name": "r²SCAN supercells of the charged native defects, at one k-point, corrected for their size, and set against HSE06's band edges", "program": "VASP 6.6.1, with our DFT code for the band edges and the permittivity, and pydefect 0.10.1 for the correction", "known_error": "Where two crystals' limits differed by 0.75 eV or more, the one with the lower value had reached the higher measured carrier density in 26 of 26 p-type pairs, mostly against three oxides, and 36 of 47 n-type ones, and in wide gaps the limits can be too hopeful by 0.7 eV or more."}, "notes": ["A limit is the Fermi level at which the first of these native defects costs nothing, and says nothing of whether a dopant dissolves or is shallow."], "values": {"host_band_gap_eV": 0.9, "p_type_limit_above_valence_band_eV": -0.53, "n_type_limit_below_conduction_band_eV": -0.87, "growth_for_these_limits": "the best for each doping"}, "structure": {"cell": {"a": 5.378, "b": 5.335, "c": 16.744}, "sites": [["Y", "4c", 0.0124, 0.25, 0.147], ["Y", "4c", 0.4855, 0.25, 0.8619], ["P", "8d", 0.2043, 0.5386, 0.9972], ["S", "4c", 0.0089, 0.25, 0.3162], ["S", "4c", 0.4867, 0.25, 0.6888]], "relaxed_in": "r²SCAN", "starting_structure": "a calculated one from the Materials Project"}, "ground_state": {"method": "r²SCAN", "program": "our DFT code", "energy_above_hull_meV_per_atom": 0, "magnetic_order": "none"}, "notes_on_the_results": {"notes": ["The limits are from vacancies of Y, P and S; interstitial Y, P and S; the antisites Y on P, Y on S, P on Y, P on S, S on Y and S on P. Net charges are in brackets, with any spin. The elements' usual charges are no guide here, so each is taken with its electrons paired at growing charges of both signs, up to one that is too great for it, and beyond 4 only as far as its ions' full charges lead. One that involves only Y keeps its usual charge, though. Unpaired electrons are tried where one of those states has a level for them. A listed state needn't be the defect's stable one anywhere in the gap, and at a high charge may include carriers that the host traps beside it. A defect that rebuilds its bonds in a way that wasn't calculated may cost less, which would make a limit too hopeful. The supercell has 96 atoms, and its images lie 10.8 Å apart. There, at one mean-value k-point, away from Γ, VASP relaxed 178 defect structures with PBEsol, and then, with r²SCAN, each defect's best at each charge that it held. A relaxation stops, often at its first step in the second functional, once it is predicted to gain under 4 meV more in the first or 8 meV in the second, and that gain is counted. One that runs out of steps may have up to 50 meV left. The size correction (after Kumagai and Oba) uses a static permittivity of 15.5 to 19.5 by axis, from our DFT code's perturbation theory with r²SCAN. That functional gives this crystal a direct gap of only 0.55 eV, so the permittivity is a rough one, from a coarse k-mesh that avoids the points of high symmetry.", "Aligned by the mean electrostatic potential, HSE06's valence-band top lies 0.25 eV below r²SCAN's, and its conduction-band bottom 0.13 eV above r²SCAN's, whose gap is 0.52 eV with the supercell's settings. The chemical potentials are bounded by the crystal's competing phases, calculated in our DFT code with r²SCAN at 0 K. Any lower form of its own formula is ignored.", "p-type limit: −0.53 eV, counted from the valence-band top into the gap, and so inside the band. Only with the Fermi level there would the S vacancy (2+) cost nothing. This is in the growth that favours p-type doping most, with chemical potentials, counted from the elements at 0 K, of −4.20 eV for Y, 0.00 eV for P and −1.21 eV for S, in equilibrium with elemental P and solid Y₂S₃ (structure by analogy). The limit depends on how stable solid Y₂S₃ really is, for which only a predicted structure was used.", "In that growth, with the Fermi level at the valence-band top, the formation energies, in the order in which the donors would pin it, are 1.07 eV for the S vacancy (2+), 1.97 eV for interstitial P (3+), 0.73 eV for S on P (+), 2.94 eV for P on Y (4+), 2.52 eV for P on S (3+), 2.52 eV for P on Y (3+, spin 1/2), 2.17 eV for interstitial P (2+, spin 1/2), 5.50 eV for Y on S (5+), 1.19 eV for P on S (+), 1.32 eV for the P vacancy (+), 2.69 eV for P on Y (2+), 5.43 eV for Y on S (4+, spin 1/2), 2.93 eV for interstitial S (2+), 4.63 eV for interstitial Y (3+), 3.32 eV for Y on P (2+), 1.83 eV for the S vacancy (+, spin 1/2), 2.03 eV for interstitial P (+), 6.19 eV for Y on S (3+), 5.08 eV for interstitial Y (2+, spin 1/2), 2.67 eV for P on Y (+, spin 1/2), 2.72 eV for interstitial S (+, spin 1/2), 6.93 eV for Y on S (2+, spin 1/2), 4.18 eV for Y on P (+, spin 1/2), 5.05 eV for S on Y (+) and 7.97 eV for Y on S (+, spin 1). Where a defect costs more at a greater charge, by these energies it never takes that charge with the Fermi level in the gap. Around the S vacancy (2+), its 5 nearest Y (at first 2.76 to 2.90 Å away) move about 0.15 Å outwards.", "n-type limit: −0.87 eV, counted from the conduction-band bottom into the gap, and so inside the band. Only with the Fermi level there would P on S (−) and S on P (3−) cost nothing. This is in the growth that favours n-type doping most, with chemical potentials, counted from the elements at 0 K, of −3.66 eV for Y, −0.08 eV for P and −1.67 eV for S, in equilibrium with solid YP from the Materials Project.", "In that growth, with the Fermi level at the conduction-band bottom, the formation energies, in the order in which the acceptors would pin it, are 0.87 eV for P on S (−), 2.60 eV for S on P (3−), 0.87 eV for the P vacancy (−), 2.77 eV for the Y vacancy (3−), 2.06 eV for S on P (2−, spin 1/2), 1.45 eV for S on P (−), 3.06 eV for the Y vacancy (2−, spin 1/2), 5.28 eV for S on Y (3−), 2.43 eV for interstitial P (−), 5.24 eV for S on Y (2−, spin 1/2), 8.83 eV for Y on S (3−, spin 1), 3.10 eV for the S vacancy (−, spin 1/2), 5.18 eV for S on Y (−) and 7.24 eV for Y on S (−). Where a defect costs more at a greater charge, by these energies it never takes that charge with the Fermi level in the gap. P on S (−) has 5 Y at 2.72 to 2.84 Å, where S had 5 Y at 2.76 to 2.90 Å.", "The P vacancy (3+), the P vacancy (2+), the S vacancy (4+), the S vacancy (3+), interstitial S (4+), interstitial S (3+), Y on P (4+), Y on P (3+), P on S (2+), S on Y (3+), S on Y (2+), S on P (3+) and S on P (2+) are left out, since each doesn't hold that charge here, and takes electrons from the valence band or from distant atoms. The P vacancy (3−), the P vacancy (2−), the S vacancy (2−), interstitial P (3−), interstitial P (2−), interstitial S (2−), interstitial S (−), Y on P (2−), Y on P (−), Y on S (2−), P on Y (2−), P on Y (−), P on S (3−), P on S (2−), S on Y (5−) and S on Y (4−) are left out, since each doesn't hold that charge here, and gives electrons to the conduction band or to distant atoms. Whether a defect holds a charge was tested only in PBEsol or r²SCAN, so a state that is left out might be held with the Fermi level between r²SCAN's band edge and HSE06's. Both limits lie beyond r²SCAN's own band edges, so such a state could pin the Fermi level sooner. A hole or an electron in a wide orbital that is made of a band's own states is taken to move with that band's edge from r²SCAN to HSE06. The formation energies above include that change, which is 0.25 eV for interstitial Y (2+, spin 1/2), 0.51 eV for interstitial S (2+), 0.25 eV for interstitial S (+, spin 1/2), 0.51 eV for P on Y (2+), 0.51 eV for P on Y (4+), 0.25 eV for P on Y (+, spin 1/2), 0.25 eV for P on Y (3+, spin 1/2), 1.01 eV for P on S (3+), 0.51 eV for S on Y (+), 0.25 eV for the Y vacancy (2−, spin 1/2), 0.26 eV for the S vacancy (−, spin 1/2), 0.51 eV for Y on S (3−, spin 1) and 0.26 eV for S on P (3−). Far inside a band, a charge state that wasn't calculated can form first. So may one that the defect doesn't hold at the band's edge. Such a limit can therefore be too hopeful, by up to about 1 eV.", "The remaining notes are on the crystal's structure and ground state.", "At its size, the gap in r²SCAN is typically 20 to 40% too narrow, by our tests, and can be under half the real one."]}, "run_times": {"this_property": ["Our DFT code, r²SCAN single point (24 atoms, 18 k-points): 8 s on 4 vCPUs (AMD EPYC 9R45).", "Our DFT code, HSE06 single point with band energies (24 atoms, 36 k-points, bands at 3 k-points): 4.9 min on 32 vCPUs (Intel Xeon).", "Our DFT code, r²SCAN single point with band energies (24 atoms, 36 k-points, bands at 4 k-points): 21 s on 4 vCPUs (Intel Xeon).", "Our DFT code, r²SCAN DFPT permittivity and Born charges with their ground state (24 atoms, 18 k-points): 3.3 min on 16 vCPUs (Intel Xeon).", "Our DFT code, r²SCAN DFPT Γ-point phonons with their ground state (24 atoms, 18 k-points): 28 min on 16 vCPUs (Intel Xeon).", "pydefect, finite-size charge corrections, 221 runs: 2 to 4 s each on 4 vCPUs (AMD EPYC), summing to 10 min.", "Its runs, timed or not, include those on the perfect crystal, and any on an element, but not those behind its hull of competing phases."]}}